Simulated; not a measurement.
{"formula": "WRu7", "space_group": "P-6m2", "property": "dilute substitutional solute", "of": {"solute": "Si"}, "method": {"name": "r²SCAN supercell, relaxed in a fixed cell and corrected for its strain", "program": "dft", "known_error": "In pure non-magnetic metals, plain r²SCAN missed 22 measured heats of solution by 0.13 eV on average and up to 0.5, 32 changes of volume by 0.6 Å³ and up to 3.8, with transition metals' the worst, and 18 bindings with a vacancy by 0.07 eV and up to 0.2, and all three heats at saturation were 0.3 to 0.7 eV too high; no compound was checked."}, "notes": ["One atom of Si took the place of one of Ru or W in a supercell of 48 atoms that repeats every 9.4 Å, and the atoms were relaxed in the fixed cell. Each of four unlike sites was calculated.", "No site between the atoms was calculated. Each relaxation kept its starting symmetry, so a lower form with less would have been missed. Zero-point motion and the entropy of vibrations are left out.", "An element's sites are numbered in the order in which the structure lists them.", "The values leave out spin–orbit coupling."], "values": {"replaces": "Ru", "site": ["Ru", "3j", 0.4966, 0.5034, 0], "heat_of_solution_from_its_element_eV": -0.54, "chemical_potential_of_the_replaced_atom_for_that_heat_from_its_element_eV": -0.01, "heat_of_solution_at_saturation_eV": 0.76, "change_of_volume_Å3_per_solute_atom": -0.9}, "structure": {"cell": {"a": 5.44, "c": 4.299}, "sites": [["W", "1a", 0, 0, 0], ["Ru", "1d", "1/3", "2/3", 0.5], ["Ru", "3j", 0.4966, 0.5034, 0], ["Ru", "3k", 0.8309, 0.1691, 0.5]], "relaxed_in": "r²SCAN", "starting_structure": "an ordered model of a disordered alloy, made by putting other elements into a structure from the Materials Project or the Crystallography Open Database and relaxing it with the learned potential PET-OMat"}, "ground_state": {"method": "r²SCAN", "program": "dft", "energy_above_hull_meV_per_atom": 0, "magnetic_order": "none"}, "notes_on_the_results": {"notes": ["Its heat of solution on Ru2 is −0.54 eV, counted from Si (space group Fd-3m), so dissolving it gives off heat. That is for the growth of the host that favours the solute most, with a chemical potential, counted from the element at 0 K, of −0.01 eV for Ru, in equilibrium with solid W₃Ru₁₃ from our own calculations. It would be −0.46 eV on Ru3, −0.10 eV on Ru1 and 0.01 eV on W, in the growth that favours each. So those differences aren't site preferences. In a growth in which the host is poorest in Ru, the Si prefers the site of Ru2 to that of W by 0.65 eV. In a growth in which the host is poorest in W, the Si prefers the site of Ru2 to that of W by 0.54 eV. At saturation the heat on Ru2 is 0.76 eV, with chemical potentials, counted from the elements at 0 K, of −1.31 eV for Si and −0.01 eV for Ru, in equilibrium with solid W₃Ru₁₃ from our own calculations and solid RuSi from the Materials Project. That heat depends on how stable solid W₃Ru₁₃ really is, for which only a predicted structure was used. The higher that is, the less dissolves.", "Relaxing moves the nearest atoms: 10 Ru by under 0.01 Å on average; 2 W by 0.03 Å outwards on average. By the cell's stress and the host's bulk modulus, each atom of Si would shrink the crystal by 0.9 Å³, or 7% of a mean atom's volume. No moment was put on the solute."]}, "run_times": {"this_property": ["Choice of a supercell: 3 s on 16 vCPUs (AMD EPYC).", "r²SCAN single point, 3 runs (8 atoms, 1,296 k-points): 21 to 28 s each on 4 vCPUs, summing to 70 s.", "r²SCAN single point, 8 runs (48 atoms): from 42 s (3×3×3 k-mesh, spin-polarised) to 3.5 min (6×6×6 k-mesh) on 16 vCPUs (AMD EPYC), summing to 14 min.", "r²SCAN relaxation in a fixed cell, 8 runs (48 atoms, 3×3×3 k-mesh): from 29 s (4 steps) to 61 s (5 steps) on 16 vCPUs (AMD EPYC), summing to 6.2 min.", "Together these used 5.5 vCPU-hours.", "Its runs, timed or not, include those on the perfect crystal, but not any shared ones behind its elements' energies and its competing phases."]}}